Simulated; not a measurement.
{"formula": "Mg5ZnO6", "space_group": "C2/m", "property": "core-level shift in X-ray photoemission", "of": {"line": "Mg 2p", "reference": "magnesium, in space group 194"}, "method": {"name": "r²SCAN without spin–orbit coupling, with a core electron taken out of one atom in a supercell of 60 atoms, and the valence electrons relaxed (ΔSCF). Our own script subtracts the reference crystal's result", "program": "VASP 6.6.1, with our DFT code and pydefect 0.10.1 for a charged supercell's images", "known_error": "In our tests on 16 lines of oxides with a gap, 11 shifts were 0.4 to 1.5 eV above the measured ones, by 1.1 on average, and the others, which were Ti's and those of the narrow-gap Bi₂O₂Se, were up to 0.8 below them."}, "notes": ["The hole leaves the supercell charged. The screening part includes a correction of +0.77 eV for its periodic images, with the electrons' permittivity of 3.2 that our DFT code gives in r²SCAN.", "Where Mg is bonded to oxygen or fluorine, as here, its line is less sure than usual. In our tests on oxides, a second code's shifts differed from VASP's by 0.3 to 0.5 eV.", "Counted from the valence band's top, as the known error's measurements of such crystals are too, a shift tells as much of that top as of the atom's charge. Counted from the Fermi level, as most spectra are, the line would lie higher by up to that top's real distance from the conduction band. The top is r²SCAN's, whose error differs between kinds of state, so a small shift between two crystals with unlike tops may be the functional's.", "The sites of Mg are numbered as the structure lists them, and a value without a site is the mean over its atoms.", "A positive shift is a higher binding energy than the reference's. The initial-state part is from the level's depth in the ground state, and the screening part is positive where the hole is screened less well than in the reference. Satellites, vibrations and surfaces are left out.", "The level's depth is from the crystal's own cell, and the screening part from two runs of the supercell with the same settings, with the hole and without. There the hole's atom is a species of its own, and the others may have softer PAW files.", "The reference was calculated at its measured structure.", "The remaining notes are on the crystal's structure and ground state.", "The gap in r²SCAN is typically 20 to 30% too narrow, by our tests."], "structure": {"cell": {"a": 5.164, "b": 8.94, "c": 5.163, "beta": 109.51}, "sites": [["Mg", "2a", 0, 0, 0], ["Mg", "4g", 0, 0.3346, 0], ["Mg", "4h", 0, 0.1669, 0.5], ["Zn", "2d", 0, 0.5, 0.5], ["O", "4i", 0.2467, 0, 0.7535], ["O", "8j", 0.2472, 0.1687, 0.2479]], "relaxed_in": "r²SCAN", "starting_structure": "a calculated one from the Alexandria database"}, "values": {"binding_energy_from_the_valence_band_top_eV": 48.08, "binding_energy_shift_eV": -1.42, "initial_state_part_eV": -3.69, "screening_part_eV": 2.27, "binding_energy_from_the_valence_band_top_by_site_eV": {"Mg1": 48.05, "Mg2": 48.06, "Mg3": 48.11}, "binding_energy_shift_by_site_eV": {"Mg1": -1.45, "Mg2": -1.44, "Mg3": -1.39}, "initial_state_part_by_site_eV": {"Mg1": -3.7, "Mg2": -3.69, "Mg3": -3.68}, "screening_part_by_site_eV": {"Mg1": 2.25, "Mg2": 2.25, "Mg3": 2.29}, "counted_from": "the valence band's top", "reference_counted_from": "the Fermi level"}, "ground_state": {"method": "r²SCAN", "program": "our DFT code", "energy_above_hull_meV_per_atom": 15, "magnetic_order": "none"}, "run_times": {"this_property": ["Our DFT code, r²SCAN DFPT permittivity and Born charges with their ground state (12 atoms, 84 k-points, further k-points of its own for the field's response): 10 s on 16 vCPUs (AMD EPYC).", "pydefect, image-charge correction: 2 s on 4 vCPUs (Intel Xeon).", "Its runs, timed or not, include those on its reference."]}}